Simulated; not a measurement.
{"property": "capture of carriers at a defect's level", "host": "hafnon, HfSiO₄", "formula": "HfSiO4", "space_group": "I4_1/amd", "defect": "Ni on a site of Hf", "symbol": "Ni_Hf", "level": "(0/-1)", "series": ["Capture at the levels of Ni_Hf in hafnon, HfSiO₄", "Capture at the (0/-1) level of Ni_Hf in hafnon, HfSiO₄, alone and with a neighbouring defect", "Capture at the (0/-1) level of defects on a site of Hf in hafnon, HfSiO₄", "Capture at the (0/-1) level of Ni on a cation's site, in several hosts"], "method": "Every value is calculated by DFT, and not measured, in our plane-wave PAW DFT code. Each is under its method's name: the screened hybrid HSE06; DD-r²SCAN, which is r²SCAN with a share of 1/ε∞ = 0.269 of unscreened exact exchange; the middle-range hybrid HISS; or plain r²SCAN, whose gap is too narrow. The cell has 180 sites, on r²SCAN's lattice, with one mean-value k-point and smooth cutoffs centred on 510 eV (HSE06 and HISS) and 540 eV (DD-r²SCAN and r²SCAN). Each charge's start came from a search of many sites, shapes and spins in r²SCAN and HSE06. HSE06 relaxed those starts. To find two states that a downhill path joins, one charge's structure is then given the other charge and relaxed. Each method relaxed both states at those spins, and followed each along the line through the minima, with closed shells kept unpolarised. Lower electronic states were searched for at both minima's structures, and not at the other points. The points take a looser SCF tolerance than the default, which moved a test's energy by under 0.2 meV. Where the carrier leaves its orbital on the defect, the difference of the two curves is extended as a straight line. Levels have Kumagai and Oba's correction (Phys. Rev. B 89, 195205), and count from that method's own band edges. The ions beyond the cell are added, as a second vibration that a point charge displaces, to the relaxation energies, Huang–Rhys factors, light, barriers and cross-sections. Cross-sections follow Alkauskas, Yan and Van de Walle (Phys. Rev. B 90, 075202), on each method's anharmonic curves. All take HSE06's electron–phonon coupling with the bands within 26 meV of the edge, uncorrected for the cell's charge, and a point charge's Sommerfeld factor at HSE06's harmonic mean mass. That analysis is by our own code. There is no spin–orbit coupling, dispersion term, vibrational entropy or narrowing of the gap by vibrations.", "lab_check": {"result": "This kind missed most of the marks that were set before it was compared with measurements. Only its levels passed. The figures are HSE06's, mostly for Si, Ge and GaN, and no gate oxide or silicon nitride was checked.", "levels": "Passed in HSE06 and DD-r²SCAN, and missed in the other two. 55 of 57 were found, and missed by 0.13 eV on average (10% of the gap), and by up to 0.67. DD-r²SCAN's missed by 0.13, HISS's by 0.18 and r²SCAN's by 0.28. Differences within a host missed by 0.14 eV, which is 90% of their mean size, though those over 0.2 eV had the right sign in 93% of pairs. The only three in oxides (Ga₂O₃ and ZnO) were all about 0.4 eV too shallow (34 to 71% of their depth). HSE06's gaps of GaN and AlN are 8% too narrow, and the other hybrids' 5 to 16% too wide. Oxides' gaps may be further off.", "relaxation_energies": "Missed. 20 were too large by 0.17 eV on average (53% of the measured mean), as an offset and not a factor, and the other hybrids' were larger still. In GaN about 0.07 eV of that comes from how the measured ones are defined. Changes within a host were good to 28%, and those over 0.1 eV had the right sign in 96% of pairs. Ten phonon energies were 37% too low, largely as they leave out the ions beyond the cell.", "light": "Missed. All 16 energies were too low, by 0.45 eV on average (17%; DD-r²SCAN's missed by 12% and HISS's by 11%) and by up to 1.3 in ZnO, though changes over 0.2 eV within a host all had the right sign. Ten widths in GaN were within 11% on average, but their order was unreliable.", "cross_sections": "Missed badly. 30 of 44 got a value. The 16 that release under three times their relaxation energy were off by a median factor of 10, and by up to 10⁵. The other 14 were off by a median factor of about 6,000, and by up to 10¹⁰ or more, nearly all too low, as were all 7 at attractive centres.", "barriers": "Missed. The cross-sections' own had a value for only 11, which missed by 0.02 eV on average, or as much as their size. Of the 16 classical barriers on the curves, 8 were under 0.1 eV, and the rest were 0.12 to 2.3 eV. So a high barrier or a small cross-section here doesn't show that the real capture is slow."}, "known_error": "A random sample, of 69 levels of 25 defects, was repeated in HSE06 in a cell about twice as large, at one k-point. In gaps over 2 eV the levels moved by 0.3% of the gap on average, the relaxation energies by 1.5% of their mean and the barriers by 5% of theirs. In narrower gaps those were 1.3%, 7% and 27%, the last mostly in a few cases. Cross-sections typically moved under twofold, but at worst by over 10⁵ (in Ge). By the later, fuller set of those repeats, about one in nine distances between the minima, and one in seven Huang–Rhys factors, moved by 10% or more. Searching 26 crossings in all coordinates changed their barriers by about 20% of their mean, and lowered 5 by over 0.1 eV. In a small cell, VASP's HSE06 repeated 172 sums of the two relaxation energies to 0.3% of their mean in the wider gaps, and to 0.5% in the narrower. In one more it ended in another electronic state, and was 55% higher. A barrier that rests on an extended curve is rough. Searching 47 defects again, with three times the random moves, found a state that was over 0.1 eV lower at 5 of their 154 stable charges (3%), all in oxides.", "definitions": "Q is the mass-weighted distance along the straight line from the higher charge's minimum (x = 0) to the lower's (x = 1). A charge's relaxation energy is its energy at the other's structure above its own minimum. Its phonon energy is from the cell's curvature along Q about that minimum, and its Huang–Rhys factor counts the phonons in its relaxation. A barrier on the curves is the least classical energy at which the two states meet, with the carrier at its band's edge. Tunnelling or a crossing off the line can make a real activation energy far lower, and a repulsive centre's field adds to it. Marcus's is (released − λ)²/4λ, for the mean relaxation energy λ, where the two are within twofold. A capture is inverted if it releases more than the final charge's relaxation energy. Light's energies are vertical ones, between the level and that band's edge. They're given where they lie in the gap and both charges keep the carrier on the defect, and don't show that it glows. A width is at half height, for a Gaussian. It takes one vibration along the line for all those in the cell, and so is narrower than they would give wherever soft and stiff ones both take part. A cross-section is for direct capture by many phonons alone, into one final structure, and is the coefficient over √(3kT/m), with the density-of-states mass. It leaves out capture through excited or hydrogen-like states, other vibrations, Auger capture and light, so a real one can be far larger. The carrier is taken to be in its band, though many oxides trap holes by themselves. A host's atom between the sites, with an empty site beside it, has sometimes just swung aside by about 1 Å, with its bonds whole. A small v is a vacancy.", "notes_with_values_in_HSE06_unless_they_name_another_method": ["Some of these results are doubtful; see the notes after them."], "band_gap_eV": {"HSE06": 7.24, "DD-r²SCAN": 8.59, "HISS": 8.21, "r²SCAN": 5.99}, "level_above_valence_band_eV": {"HSE06": 1.06, "DD-r²SCAN": 1.85, "HISS": 1.99, "r²SCAN": -0.44}, "distance_between_the_minima_u½Å": {"HSE06": 6.97, "DD-r²SCAN": 7.08, "HISS": 7.1, "r²SCAN": 6.7}, "longest_move_of_an_atom_Å": {"HSE06": 0.98, "DD-r²SCAN": 1.0, "HISS": 1.01, "r²SCAN": 0.95}, "part_of_each_relaxation_energy_from_ions_beyond_the_cell_eV": 0.31, "states": [{"charge": 0, "net_spin_μB": 2, "structure_in_HSE06": "One Ni lies 0.41 Å from an 8-fold site of Hf, with 6 O at 2.01 to 2.21 Å. Of the host's other atoms, these have drawn together: O–O from 2.83 to 1.45 Å.", "relaxation_energy_eV": {"DD-r²SCAN": 1.35, "HISS": 1.8}}, {"charge": -1, "net_spin_μB": 3, "structure_in_HSE06": "One Ni lies on an 8-fold site of Hf, with 7 O at 1.98 to 2.35 Å.", "relaxation_energy_eV": {"HSE06": 5.18, "DD-r²SCAN": 5.23, "HISS": 5.4, "r²SCAN": 5.17}}], "electron_capture": {"reaction": "Ni_Hf(0) + e⁻ → Ni_Hf(-1)", "centre": "neutral", "energy_released_eV": {"HSE06": 6.18, "DD-r²SCAN": 6.73, "HISS": 6.21, "r²SCAN": 6.43}, "emitted_light_eV": {"HSE06": 1.0, "DD-r²SCAN": 1.5, "HISS": 0.82, "r²SCAN": 1.26}, "absorbed_light_that_frees_the_carrier_eV": {"DD-r²SCAN": 8.09, "HISS": 8.02}}, "hole_capture": {"reaction": "Ni_Hf(-1) + h⁺ → Ni_Hf(0)", "centre": "attractive", "energy_released_eV": {"HSE06": 1.06, "DD-r²SCAN": 1.85, "HISS": 1.99, "r²SCAN": -0.44}, "emitted_light_eV": {"DD-r²SCAN": 0.5, "HISS": 0.19}, "absorbed_light_that_frees_the_carrier_eV": {"HSE06": 6.25, "DD-r²SCAN": 7.08, "HISS": 7.39, "r²SCAN": 4.73}}, "agreement_between_methods": {"the_level_lies": {"in the gap's lower half": "HSE06, DD-r²SCAN and HISS", "outside the gap": "r²SCAN"}, "the_electron's_capture_is": {"inverted": "DD-r²SCAN and HISS"}, "the_hole's_capture_is": {"inverted": "DD-r²SCAN and HISS"}}, "atoms_in_HSE06": {"orbital_that_takes_the_carrier": "By Löwdin's projections at x = 0.44 and one k-point, which can make like atoms differ, it has 45% on O7 (mostly p) and 44% on O6 (mostly p), and 1% on the half of the atoms that is furthest from the defect.", "bonds_and_near_distances_that_change_most_Å_from_0_to_-1": ["O6–O7 1.448 → 2.793", "Hf1–O6 3.294 → 2.213", "O9–Hf3 2.626 → 2.140", "O7–Ni1 2.703 → 2.346", "Hf2–O7 2.382 → 2.089", "O4–Ni1 2.122 → 1.983"], "columns": "atom | place at x = 0, in Å from the defect's middle | move to x = 1, in Å | moments at x = 0 and 1, in μB | Bader charges likewise", "nearest_atoms": ["Ni1 | 0.00 0.00 0.00 | 0.13 0.18 -0.17 | 1.76 2.18 | 1.42 1.75", "O1 | 0.02 -1.08 1.70 | 0.03 0.06 -0.12 | 0.05 0.15 | -1.52 -1.45", "O2 | 0.04 -1.89 -0.75 | -0.02 0.05 0.02 | 0.03 0.09 | -1.53 -1.49", "O3 | -2.04 0.16 0.02 | 0.05 0.02 -0.01 | 0.03 0.05 | -1.53 -1.51", "O4 | 2.12 0.13 -0.01 | -0.02 0.05 0.06 | 0.03 0.08 | -1.52 -1.49", "O5 | 0.04 1.44 1.58 | 0.02 -0.05 0.00 | 0.04 0.15 | -1.53 -1.45", "O6 | 0.42 1.64 -1.42 | -0.40 0.56 0.69 | 0.02 0.09 | -0.83 -1.49", "Si1 | 0.03 0.21 2.65 | 0.01 -0.03 0.00 | 0.01 0.01 | 3.31 3.31", "O7 | 1.10 0.75 -2.35 | 0.10 -0.57 0.10 | 0.00 0.10 | -0.85 -1.49", "O8 | -1.37 0.10 -2.50 | 0.04 0.08 0.01 | 0.00 0.00 | -1.54 -1.54", "Hf1 | 0.03 3.48 1.28 | -0.01 -0.04 -0.17 | 0.00 0.01 | 2.84 2.85", "Si2 | 0.11 3.24 -2.00 | -0.09 0.14 0.17 | 0.00 0.01 | 3.29 3.30", "Hf2 | 3.35 0.21 -1.81 | -0.11 -0.03 -0.03 | 0.00 0.00 | 2.84 2.85", "O9 | 0.04 4.18 -0.72 | -0.02 0.45 -0.07 | 0.00 0.01 | -1.56 -1.54", "O10 | 0.16 -1.00 -4.40 | -0.09 -0.03 -0.05 | 0.00 0.00 | -1.54 -1.53", "O11 | -3.38 -1.06 -3.80 | 0.03 0.01 0.00 | 0.00 0.00 | -1.54 -1.54", "Hf3 | 0.03 6.79 -0.37 | 0.00 -0.06 0.00 | 0.00 0.00 | 2.85 2.85"]}, "repeats": {"HSE06_in_96_sites_at_one_k_point": "It gave no curves."}, "host_crystal": {"primitive_cell_Å": ["3.2906 3.2906 2.9854", "-3.2906 -3.2906 2.9854", "3.2906 -3.2906 -2.9854"], "supercell_matrix": [[3, 1, 1], [-1, 0, 2], [-2, -3, -2]], "nearest_image_Å": 13.7, "means_over_directions_in_r²SCAN": {"optical_permittivity": 3.72, "static_permittivity": 11.6, "mean_longitudinal_optical_phonon_meV": 95}, "masses_of_one_band_and_valley_in_HSE06": {"electron": {"density_of_states": 6.1, "harmonic_mean": 2.6}, "hole": {"density_of_states": 3.6, "harmonic_mean": 2.3}}}, "notes_on_the_results": {"notes_with_values_in_HSE06_unless_they_name_another_method": ["In HSE06, DD-r²SCAN, HISS and r²SCAN the two states didn't keep one localised orbital and their own minima along the line, so there are no curves.", "In r²SCAN the level lies outside the gap, so one of the two charges would give up its carrier to a band."]}, "run_times": ["HSE06 relaxation and search for lower electronic states in our DFT code, 3 runs (180 atoms): 46 to 92 s each on one H100.", "HSE06 in our DFT code: both charges' relaxations, the points of both curves, and the searches for lower electronic states, 2 runs (96 to 180 atoms): 331 to 597 s each on one H100.", "HSE06 relaxation of the perfect supercell, and band edges in the primitive cell, in our DFT code (180 atoms): 23 s on one H200.", "HSE06 electron–phonon couplings with the band edges in our DFT code (180 atoms): 362 s on one H100.", "DD-r²SCAN in our DFT code: both charges' relaxations, the points of both curves, and the searches for lower electronic states (180 atoms): 838 s on one H100.", "DD-r²SCAN relaxation of the perfect supercell, and band edges in the primitive cell, in our DFT code (180 atoms): 21 s on one H200.", "HISS in our DFT code: both charges' relaxations, the points of both curves, and the searches for lower electronic states (180 atoms): 744 s on one H100.", "HISS relaxation of the perfect supercell, and band edges in the primitive cell, in our DFT code (180 atoms): 57 s on one H200.", "r²SCAN in our DFT code: both charges' relaxations, the points of both curves, and the searches for lower electronic states (180 atoms): 2,910 s on 32 vCPUs (AMD EPYC 9755).", "r²SCAN relaxation of the perfect supercell, and band edges in the primitive cell, in our DFT code (180 atoms): 29 s on 32 vCPUs (AMD EPYC).", "HSE06 relaxation of the perfect supercell, and band edges in the primitive cell, in our DFT code (96 atoms): 12 s on one H100."]}